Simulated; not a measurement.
{"formula": "K3CePu2Se6", "space_group": "C2/m", "property": "magnetic ground state among collinear orders", "method": {"name": "r²SCAN+rVV10", "program": "dft", "known_error": "On compounds of Ce, Yb and the actinides in our tests, it told rightly whether a magnet has a net moment or is an antiferromagnet in 29 of 41, and gave moments to 30 of 43 that have no magnetic order."}, "notes": ["The moments are spins alone, and a site's is that within a sphere whose radius is about 0.4 of its atom's shortest bond.", "A label such as Se1 counts that element's sites, in the structure's order.", "The values with spin–orbit coupling rest on a further run, with no atom moved and the spins started along c. All the others leave it out. A small change in Ce's spin doesn't show that the coupling matters little.", "r²SCAN leaves the 4f electron of trivalent Ce at the Fermi level, which can make an insulator a metal. A partly filled 4f shell has several states in r²SCAN, and a calculation can end in one that is up to 0.1 eV per atom above the lowest.", "A partly filled 5f shell has several states in r²SCAN, and a calculation can end in one that is up to 0.1 eV per atom above the lowest, with another gap and another ranking of the magnetic orders.", "The moments on plutonium are the spins alone, without the orbital moment, which opposes the spin and is usually as large or larger. The real moments on plutonium, and their order, may be quite different, or they may vanish. With five 5f electrons plutonium's real moment is about 1 μB at most, and with six it is zero, so a larger spin here doesn't mean a larger real moment.", "r²SCAN puts the filled 5f levels of plutonium too high and the empty ones too low, so the real gap may be much wider than r²SCAN's.", "The moment on Ce is the spin alone, without the orbital moment, which opposes the spin and is usually larger."], "caution": "Some of these results are doubtful; see the notes after them.", "values": {"magnetic_order": "ferromagnetic", "kind_of_order_is_decided_in_this_method": false, "net_moment_μB_per_formula_unit": 11.0, "magnetisation_T": 0.35, "site_moments_μB": {"Ce": 1.03, "Pu": 4.83, "Se1": -0.05, "Se2": -0.05}, "with_spin_orbit": {"sizes_of_spin_moments_μB": {"Ce": 1.02, "Pu": 4.65}, "net_spin_moment_μB_per_formula_unit": 10.69}, "without_it_on_the_same_k_points": {"sizes_of_spin_moments_μB": {"Ce": 1.03, "Pu": 4.83}, "net_spin_moment_μB_per_formula_unit": 11.0}, "list_of_orders": null}, "structure": {"cell": {"a": 7.454, "b": 13.026, "c": 7.92, "beta": 108.46}, "sites": [["K", "2a", 0, 0, 0], ["K", "4g", 0, 0.334, 0], ["Ce", "2d", 0, 0.5, 0.5], ["Pu", "4h", 0, 0.1668, 0.5], ["Se", "4i", 0.2323, 0, 0.7112], ["Se", "8j", 0.239, 0.3316, 0.7113]], "relaxed_in": "r²SCAN+rVV10", "starting_structure": "a calculated one from the Alexandria database"}, "ground_state": {"method": "r²SCAN+rVV10", "program": "dft", "energy_above_hull_meV_per_atom": 0}, "notes_on_the_results": {"notes": ["A run with spin–orbit coupling can settle in several states, so it was started both afresh and from the saved density of a run without the coupling. The start from the density gives the values with the coupling, since it ended 27 meV per Ce or Pu atom below the fresh start, which had a gap of 0.35 eV. These starts can't rule out a still lower state. Each run that read the density was on the DFT code, and its time includes a repeat of the run that saved it.", "The magnetic order is undecided, since the lowest states are too close to rank with confidence. One of them has opposed spins and no net moment, and the values are for another.", "This is the lowest state found from 15 collinear starts. With the full k-points, and relaxed only where that promised a gain, the best other state lies within 0.1 meV per Ce or Pu atom of it. In the rougher runs, an opposed order has a gap in r²SCAN+rVV10 that is 0.07 eV wider than parallel spins'.", "The runs that ranked the magnetic orders may have filled the f orbitals differently, so the energies of the first, rougher runs aren't listed."]}}